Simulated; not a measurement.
{"formula": "C13H9ClN2O2", "space_group": "P2_1", "property": "orbital make-up of the electronic states", "method": {"name": "r²SCAN+rVV10, with Löwdin's projections of the states", "program": "our DFT code", "known_error": "In our tests on 61 crystals, our DFT code and VASP agreed within 0.05 eV on a centre and 1 point on a share nine times in ten, but another choice of orbitals often changes a share by 10 to 60% of itself, and typically moves a centre by 0.1 eV, or by 0.3 for an early metal's d and 0.7 for a metal's p."}, "notes": ["Our DFT code projects the states on free atoms' orbitals, made orthogonal by Löwdin's method, and our own script averages over energy, so counts and shares are approximate.", "A shell's centre is the mean energy of the middle 80% of its filled states, over all its element's atoms, and its marks are the means around their 10% and 90% points. Its count includes its share of the bonds, so a formally empty shell has one too.", "Energies are from the valence-band top, and states are counted down to −12 eV. A shell may have gaps between its marks, so its centre is a mean and needn't be a level. Weight in a distant band can pull a mark far out, and the centre too.", "The shares of the highest filled and the lowest empty state are means over any states that are degenerate with them. Those within 0.3 eV can differ, since a flatter band nearby can outweigh that state.", "The rest of the states lies in shells that aren't named, such as most elements' outer s, or in no orbital, as between the atoms.", "The remaining notes are on the crystal's structure and ground state.", "In a crystal of molecules, the gap in r²SCAN+rVV10 was typically 35 to 45% narrower than by G₀W₀ in our tests."], "caution": "Some of these results are doubtful; see the notes after them.", "values": {"filled_shells": {"C 2p": {"electrons_per_atom": 2.7, "centre_eV": -5.18, "lower_mark_eV": -9.8, "upper_mark_eV": -1.2}, "H 1s": {"electrons_per_atom": 0.7, "centre_eV": -6.24, "lower_mark_eV": -10.3, "upper_mark_eV": -3.1}, "O 2p": {"electrons_per_atom": 4.6, "centre_eV": -4.62, "lower_mark_eV": -8.7, "upper_mark_eV": -1.1}, "N 2p": {"electrons_per_atom": 3.2, "centre_eV": -4.1, "lower_mark_eV": -8.3, "upper_mark_eV": -0.1}, "Cl 3p": {"electrons_per_atom": 5.1, "centre_eV": -3.43, "lower_mark_eV": -6.8, "upper_mark_eV": -1.7}}, "shares_within_0.3_eV_of_the_valence_band_top_percent": {"N 2p": 41, "C 2p": 39, "O 2p": 5, "Cl 3p": 3, "H 1s": 1, "the rest": 11}, "shares_within_0.3_eV_of_the_conduction_band_bottom_percent": {"C 2p": 49, "N 2p": 42, "O 2p": 5, "Cl 3p": 1, "the rest": 3}, "shares_of_the_highest_filled_state_percent": {"N 2p": 61, "C 2p": 18, "O 2p": 1, "Cl 3p": 1, "H 1s": 1, "the rest": 17}, "shares_of_the_lowest_empty_state_percent": {"C 2p": 50, "N 2p": 38, "O 2p": 6, "Cl 3p": 1, "H 1s": 1, "the rest": 4}}, "structure": {"cell": {"a": 3.698, "b": 5.716, "c": 25.142, "beta": 93.63}, "sites": [["C", "2a", 0.0412, 0, 0.1242], ["C", "2a", 0.0957, 0.9296, 0.1773], ["C", "2a", 0.1421, 0.856, 0.0833], ["C", "2a", 0.0841, 0.6077, 0.6464], ["C", "2a", 0.0977, 0.6775, 0.6994], ["C", "2a", 0.2522, 0.7115, 0.1891], ["C", "2a", 0.2224, 0.6712, 0.553], ["C", "2a", 0.2202, 0.7524, 0.6074], ["C", "2a", 0.2981, 0.6407, 0.0961], ["C", "2a", 0.2386, 0.9, 0.7131], ["C", "2a", 0.3548, 0.5664, 0.1488], ["C", "2a", 0.366, 0.9741, 0.6222], ["C", "2a", 0.3702, 0.0459, 0.6755], ["H", "2a", -0.0284, 0.4382, 0.635], ["H", "2a", 0.0833, 0.6681, 0.8849], ["H", "2a", 0.0986, 0.9096, 0.0421], ["H", "2a", 0.1016, 0.4977, 0.5445], ["H", "2a", 0.2885, 0.6585, 0.2303], ["H", "2a", 0.2396, 0.9529, 0.7544], ["H", "2a", 0.4778, 0.3979, 0.158], ["H", "2a", 0.5163, 0.5469, 0.4485], ["H", "2a", 0.5172, 0.7159, 0.3137], ["O", "2a", 0.3546, 0.7841, 0.5171], ["O", "2a", 0.4996, 0.62, 0.4128], ["N", "2a", -0.0281, 0.5198, 0.7367], ["N", "2a", 0.0204, 0.5868, 0.7845], ["Cl", "2a", 0.425, 0.4586, 0.0453]], "relaxed_in": "r²SCAN+rVV10", "starting_structure": "a measured one from the Crystallography Open Database"}, "ground_state": {"method": "r²SCAN+rVV10", "program": "our DFT code", "energy_above_hull_meV_per_atom": 337, "magnetic_order": "none"}, "notes_on_the_results": {"notes": ["What a shell has below the lowest energy that is counted, as in the 2s bands of N, O and F, is left out, so its count can be short. That limit may run through a band here, so the marks and centres of H 1s may depend on it.", "The remaining notes are on the crystal's structure and ground state.", "Its volume ends 7% smaller than in the measured structure from which it began. The calculation leaves out thermal and zero-point expansion."]}, "run_times": {"this_property": ["Our DFT code, r²SCAN+rVV10 single point with density of states (54 atoms, 105 k-points, 450-point k-mesh for the density of states): 4.6 min on 16 vCPUs (Intel Xeon)."]}}